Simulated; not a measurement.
{"formula": "Cs2CrI2Cl2", "space_group": "Cmce", "property": "refractive index and optical absorption", "method": {"name": "r²SCAN+U+rVV10 by independent particles, moved to HSE06's gap, without excitons, local fields, phonons or spin–orbit coupling", "program": "dft", "known_error": "We have no test on magnets, and in our tests on 54 other crystals with direct gaps over 1.2 eV, it missed the refractive index measured below the gap by 3% on average."}, "notes": ["In a magnet one shift for all transitions is crude, and those within an ion's own shell, which colour many such crystals, are missing. If p, d or f levels of I form a band edge, spin–orbit coupling mixes them, which can brighten a weak or forbidden transition, though not one that parity forbids, and can shrink the spread between polarisations.", "The onsets share the error of HSE06's gap. In our tests on 44 magnetic insulators of 3d metals, HSE06 missed the measured gap, mostly an edge of absorption, by 0.7 eV on average, and was usually too wide.", "Coordinates of k are in the reciprocal axes of the conventional cell.", "The remaining notes are on the crystal's structure and ground state.", "In our tests on five chlorides and bromides, the gap in r²SCAN with a U was up to 1.5 eV too narrow.", "r²SCAN+U+rVV10 can choose the wrong magnetic order, or give one to a crystal that really has none."], "caution": "The crystal's structure or ground state is in some doubt; see the notes after the results.", "structure": {"cell": {"a": 17.841, "b": 7.609, "c": 7.609}, "sites": [["Cs", "8d", 0.3722, 0, 0], ["Cr", "4a", 0, 0, 0], ["I", "8d", 0.1572, 0, 0], ["Cl", "8f", 0, 0.2225, 0.2225]], "relaxed_in": "r²SCAN+U+rVV10 (U = 1 eV on Cr)", "starting_structure": "a calculated one, made by putting other elements into a structure from the Materials Project or the Crystallography Open Database and relaxing it with the learned potential PET-OMat"}, "values": {"refractive_index_at_long_wavelengths": 1.81, "electronic_permittivity": 3.27, "refractive_index_at_589_nm": 1.86, "refractive_index_at_589_nm_by_polarisation": {"along a": 1.88, "along b": 1.85, "along c": 1.85}, "birefringence_at_long_wavelengths": 0.045, "birefringence_at_589_nm": 0.036, "abbe_number": 17, "onset_of_direct_absorption_at_1_per_μm_eV": 3.33, "onset_above_band_gap_eV": 0.0, "onset_of_direct_absorption_at_10_per_μm_eV": 3.38, "direct_absorption_at_589_nm_per_μm": 0, "efficiency_of_an_ideal_solar_cell_0.5_μm_thick_by_direct_absorption_percent": 2.1}, "ground_state": {"method": "r²SCAN+U+rVV10", "program": "dft", "energy_above_hull_meV_per_atom": 0, "magnetic_order": "ferromagnetic", "kind_of_order_is_decided_in_this_method": false}, "notes_on_the_results": {"notes": ["Every transition is moved up by 1.51 eV, which makes the least direct gap 3.33 eV, as in HSE06. That is also its band gap, to within 0.02 eV.", "The transition across r²SCAN+U+rVV10's least direct gap, at a point near k = (1, 0.38, 0), is weak: its Kane energy 2|p|²/m is 0.31 eV, as a mean over polarisations (0.00 along a, 0.00 along b and 0.94 along c). The first transition at that point whose mean Kane energy is 1 eV or more lies 2.95 eV higher. But absorption is strong just above that gap, so the transition across the least direct gap doesn't describe the edge.", "Some polarisation reaches 1 per μm at 3.33 eV, and at 3.85 eV all of them do, a spread of 0.52 eV. By axis, it is first reached at 3.85 eV along a, 3.33 eV along b and 3.33 eV along c.", "Up to 10 eV, the mean ε₂, smoothed by 0.1 eV, has peaks of 1.8 at 3.5 eV, 1.1 at 4.9 eV, 3.3 at 7.1 eV and 4.7 at 9.2 eV.", "The remaining notes are on the crystal's structure and ground state.", "The magnetic order is undecided, since the lowest states are too close to rank with confidence.", "The gap depends on the order: in r²SCAN+U+rVV10 and on the same k-points, another state, with opposed spins and no net moment, has a gap that is 0.06 eV wider."]}, "run_times": {"this_property": ["HSE06 single point with band energies (14 atoms, 3×3×3 k-mesh, bands at 10 k-points, spin-polarised): 54 s on 16 vCPUs (Intel Xeon).", "r²SCAN+U+rVV10 single point with independent-particle optics (14 atoms, 96 k-points, 48-point k-mesh for the optics, 182 bands, k·p interpolation between the k-points, spin-polarised): 76 s on 16 vCPUs (Intel Xeon).", "r²SCAN+U+rVV10 single point with independent-particle optics (14 atoms, 96 k-points, 1 k-point for the optics, 40 empty bands, spin-polarised): 59 s on 16 vCPUs (Intel Xeon).", "Together these used 50 vCPU-minutes."]}}